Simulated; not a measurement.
{"formula": "YMg2Ag4Zn", "space_group": "R-3m", "property": "orbital make-up of the electronic states", "method": {"name": "r²SCAN, with Löwdin's projections of the states", "program": "our DFT code", "known_error": "In our tests on 61 crystals, our DFT code and VASP agreed within 0.05 eV on a centre and 1 point on a share nine times in ten, but another choice of orbitals often changes a share by 10 to 60% of itself, and typically moves a centre by 0.1 eV, or by 0.3 for an early metal's d and 0.7 for a metal's p."}, "notes": ["Our DFT code projects the states on free atoms' orbitals, made orthogonal by Löwdin's method, and our own script averages over energy, so counts and shares are approximate.", "A shell's centre is the mean energy of the middle 80% of its filled states, over all its element's atoms, and its marks are the means around their 10% and 90% points. Its count includes its share of the bonds, so a formally empty shell has one too.", "In our tests against measurement (in arXiv:1505.05245 and arXiv:2007.11150), r²SCAN put the d states of Zn and Cd 1.6 to 3.2 eV too high.", "Energies are from the Fermi level, and states are counted down to −12 eV, or −17 for Y 4d and Zn 3d. A shell may have gaps between its marks, so its centre is a mean and needn't be a level. Weight in a distant band can pull a mark far out, and the centre too.", "Densities of states are of both spins, and are converged to about 5%, except beside narrow peaks and in dips. Those at the Fermi level are averaged over about 0.1 eV, so beside a steep edge they take in its tail.", "The d shell of Y is wide enough to take in part of the neighbours' states, so its weight in the filled states and at the Fermi level can be too high."], "caution": "Some of these results are doubtful; see the notes after them.", "structure": {"cell": {"a": 4.614, "c": 25.15}, "sites": [["Y", "3a", 0, 0, 0], ["Mg", "6c", 0, 0, 0.243], ["Ag", "6c", 0, 0, 0.1292], ["Ag", "6c", 0, 0, 0.3955], ["Zn", "3b", 0, 0, 0.5]], "relaxed_in": "r²SCAN", "starting_structure": "a calculated one from the Alexandria database"}, "values": {"filled_shells": {"Y 4d": {"electrons_per_atom": 2.3, "centre_eV": -1.79, "lower_mark_eV": -5.5, "upper_mark_eV": -0.2}, "Ag 4d": {"electrons_per_atom": 9.8, "centre_eV": -5.28, "lower_mark_eV": -6.0, "upper_mark_eV": -4.6}, "Zn 3d": {"electrons_per_atom": 10.0, "centre_eV": -7.62, "lower_mark_eV": -7.7, "upper_mark_eV": -7.0}}, "states_at_the_fermi_level_per_eV_per_atom": 0.43, "mean_states_per_eV_per_atom_in_ranges_from_the_fermi_level": {"−1.5 to 0 eV": 0.39, "−0.3 to 0 eV": 0.45, "0 to 0.3 eV": 0.42, "0 to 1.5 eV": 0.39}, "shares_at_the_fermi_level_percent": {"Y 4d": 38, "Ag 4d": 5, "the rest": 57}, "states_at_the_fermi_level_per_eV_per_atom_of_its_element": {"Y 4d": 1.33, "Ag 4d": 0.043, "Zn 3d": 0.005}}, "ground_state": {"method": "r²SCAN", "program": "our DFT code", "energy_above_hull_meV_per_atom": 105, "magnetic_order": "none"}, "notes_on_the_results": {"notes": ["Within 1.5 eV of the Fermi level the density of states, per eV and atom and averaged over about 0.1 eV, is highest (0.46) at −0.10 eV. Within 1.5 eV of the Fermi level it is lowest (0.27) at the upper end of that range.", "The rest of the states lies in shells that aren't named, such as most elements' outer s, or in no orbital, as between the atoms. At the Fermi level it is so large that the named shells are a poor description. Most metals' empty p shells aren't projected on, so their neighbours' counts and shares take in part of that weight."]}, "run_times": {"this_property": ["Our DFT code, r²SCAN single point with density of states (8 atoms, 9×9×9 k-mesh, 17×17×17 k-mesh for the density of states): 15 s on 16 vCPUs (AMD EPYC)."]}}